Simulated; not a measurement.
{"formula": "CuAlCr4S8", "space_group": "F-43m", "property": "magnetic ground state among collinear orders", "method": {"name": "r²SCAN", "program": "dft", "known_error": "On insulators without a U in our tests, it told rightly whether a magnet has a net moment or is an antiferromagnet in 124 of 135, missed measured ordered moments by 0.4 μB on average, and gave an order to 9 of 22 that really have none. Its competing phases and elements may have used one too. Put on one zero, their energies agreed within 0.13 meV per atom in nine of ten, but about one magnetic run in fifty ended in another state."}, "notes": ["The moments are spins alone, and a site's is that within a sphere whose radius is about 0.4 of its atom's shortest bond.", "A label such as S2 counts that element's sites, in the structure's order."], "caution": "Some of these results are doubtful; see the notes after them.", "structure": {"cell": {"a": 9.936}, "sites": [["Cu", "4a", 0, 0, 0], ["Al", "4c", 0.25, 0.25, 0.25], ["Cr", "16e", 0.6281, 0.6281, 0.6281], ["S", "16e", 0.3819, 0.3819, 0.3819], ["S", "16e", 0.8667, 0.8667, 0.8667]], "relaxed_in": "r²SCAN", "starting_structure": "a calculated one from the Materials Project"}, "values": {"magnetic_order": "antiferromagnetic", "kind_of_order_is_decided_in_this_method": true, "net_moment_μB_per_formula_unit": 0.0, "site_moments_μB": {"Cr": [2.74, -2.74], "S2": [0.08, -0.08]}, "list_of_orders": [{"order": "the ground state's order (spins opposed in none of the Cr–Cr pairs at 3.41 Å and 2/3 at 3.62 Å)", "energy_meV_per_magnetic_atom": -2.3}, {"order": "parallel spins", "energy_meV_per_magnetic_atom": 0}, {"order": "spins opposed in half of the Cr–Cr pairs at 3.41 Å and none at 3.62 Å", "energy_meV_per_magnetic_atom": 7.9}, {"order": "spins opposed in 2/3 of the Cr–Cr pairs at 3.41 Å and none at 3.62 Å", "energy_meV_per_magnetic_atom": 8.5}]}, "ground_state": {"method": "r²SCAN", "program": "dft", "energy_above_hull_meV_per_atom": 0}, "notes_on_the_results": {"notes": ["By their coarse meshes of k-points, the list's energies can be several meV off.", "Spins are parallel out to 3.43 Å, and opposed in 2/3 of the Cr–Cr pairs at 3.60 Å. The spins form (100) layers 2.5 Å apart, two up and two down.", "This is the lowest state found from eight collinear starts. The list's distances and energies, per Cr, are from rougher runs with fewer k-points, on the structure relaxed from parallel spins. With the two compared states relaxed and with the full k-points, this state lies 3.3 meV per Cr below parallel spins. The list leaves out further states, from +12.7 up.", "Without a U, the gap in r²SCAN of a compound with moments on an open d shell can be several times too narrow."]}}